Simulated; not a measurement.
{"formula": "TiP2", "space_group": "I4/mcm", "property": "plasma frequency and Fermi velocity", "method": {"name": "r²SCAN", "program": "The DFT code and BoltzTraP2 26.3.1", "known_error": "In our tests on 28 metals, its plasma frequencies missed the measured ones by 13% in the median and were mostly too high, most of all in the magnets Fe and FeSn, at 1.7 and 2.6 times the measured."}, "notes": ["BoltzTraP2 interpolated the bands from 212 irreducible k-points. The sums over the Fermi surface are at 300 K, without spin–orbit coupling. The plasma frequency is Drude's, unscreened. All electrons are taken to have one mean free path λ, which isn't calculated. Correlations that make electrons heavier are left out."], "caution": "The crystal's structure or ground state is in some doubt; see the notes after the results.", "structure": {"cell": {"a": 5.416, "c": 6.174}, "sites": [["Ti", "4a", 0, 0, 0.25], ["P", "8h", 0.1412, 0.6412, 0]], "relaxed_in": "r²SCAN", "starting_structure": "a guess, made by putting other elements into another crystal's structure, and relaxing or resizing it with learned potentials"}, "values": {"plasma_frequency_eV": 2.98, "rms_fermi_velocity_1e5_m_per_s": 5.65, "resistivity_times_mean_free_path_1e-16_ohm_m2": 31.4, "lowest_plasma_frequency_eV": 2.64, "highest_plasma_frequency_eV": 3.57, "resistivity_times_mean_free_path_along_best_axis_1e-16_ohm_m2": 22.1, "resistivity_times_mean_free_path_along_worst_axis_1e-16_ohm_m2": 39.9}, "ground_state": {"method": "r²SCAN", "program": "dft", "energy_above_hull_meV_per_atom": 37, "magnetic_order": "none"}, "notes_on_the_results": {"notes": ["The plasma frequency is 2.64 eV in the ab plane and 3.57 along c, with a root mean square of 2.98. On their own k-mesh, these sums have 0.16 states per eV and atom at the Fermi level.", "The resistivity times λ is 39.9 × 10⁻¹⁶ Ω m² in the ab plane and 22.1 along c, with a harmonic mean of 31.4.", "The remaining notes are on the crystal's structure and ground state.", "The crystal lies 37 meV per atom above another structure of this formula, one from the Materials Project in space group Pnma."]}, "run_times": {"this_property": ["r²SCAN single point with band energies, 3 runs (6 atoms, 8×8×8 k-mesh): from 9 s (bands at 212 k-points) to 12 s (bands at 320 k-points) on 4 vCPUs (Intel Xeon), summing to 31 s.", "BoltzTraP2, band interpolation and Boltzmann transport, 2 runs (6 atoms, 2 bands): 3 s (94 irreducible k-points) and 4 s (212 irreducible k-points) on 4 vCPUs (Intel Xeon).", "Together these used 2.5 vCPU-minutes."]}}